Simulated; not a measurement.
{"what": "Decomposition of SiBr2I2 in the gas", "formula": "SiBr2I2", "about": "The first step by which one uncharged molecule falls into two, in the gas, which competes with atomic layer deposition. Routes of several steps, chains of radicals, reactions between molecules and those on surfaces weren't searched, and any of them can be far faster. The molecule is a precursor, a co-reactant or a possible by-product of a cycle that deposits a conductor, and may never have been made. Formulas show which atoms are joined, and no multiple bonds.", "method": {"program": "Our DFT code, in Gaussian basis sets, with all electrons and scalar relativity (X2C), but for the values that are marked as in plane waves.", "search": "The learned potential OrbMol-v2 searched each species' shapes, conformers and spins. It also ranked the breaking of every bond outside a ring, and the usual eliminations, in which an atom or group moves through a ring of up to six to another that then leaves. It sought the saddles of up to six with low products. DFT followed the loss of each ligand from a metal, and what the potential found likeliest of the rest. Retro-ene steps, those that break two bonds of a ring, and most within one alkyl group weren't searched.", "structures": "The lowest few forms of each low spin, and the saddles, were relaxed in PBE0-D3(BJ), which also gave the harmonic vibrations. That used x2c-TZVPPall on C and H, and the energies' basis on other atoms.", "energies": "Single points on those structures, each with a search for lower electronic states, in x2c-TZVPPall (quadruple zeta from K on) with added diffuse functions, and with no counterpoise correction. Open shells are unrestricted, and so is a singlet where that lowers it. Each species has the spin that is lowest in ωB97M-V, which is the main method, and a saddle has the molecule's. ωB97M(2) is a double hybrid, which can fail badly for a partly filled d shell.", "CCSD(T)": "On restricted Hartree–Fock orbitals, in x2c-TZVPPall, plus MP2's change on going to x2c-QZVPPall with added diffuse functions. Hf to Hg instead have cc-pwCVTZ-PP and cc-pwCVQZ-PP, with core potentials. The valence is correlated, with any shells just under it. It isn't extrapolated to a complete basis.", "ωB97M-V in PySCF": "A repeat in a second code, PySCF, on the same structures, in def2-TZVPPD, which has core potentials beyond Kr and otherwise no relativity.", "plane_waves": "Four functionals that are used on metals' surfaces are shown for comparison, and enter no rate. They are PAW single points on the same structures and spins, with 10 Å or more between periodic images, and cutoffs centred on 510 or 570 eV. RPBE has no dispersion, and optB88-vdW is close kin to rev-vdW-DF2, so their agreement shows little.", "thermal_terms": "An ideal gas of rigid rotors with unscaled harmonic vibrations, in one conformer. The entropy of modes under about 100 cm⁻¹ is damped by Grimme's formula. All the methods share these terms, and the spin–orbit shift.", "charges_and_bond_orders": "Intrinsic charges come from our DFT code's own form of intrinsic atomic orbitals, and bond orders are Wiberg–Mayer indices in similar orbitals.", "rates": "A channel with a saddle has transition-state theory's rate, with no tunnelling. One without is a rough ceiling, as no path was calculated: the equilibrium constant, times the rate at which its products would rejoin at every collision of hard spheres 5 Å across. That ceiling and kT/h cap every channel. A barrier to rejoining, a change of spin or the need to line up can make the real rate lower by powers of ten. Each is then slowed to 100 Pa of N2 by Lindemann and Hinshelwood's formula, with strong collisions and harmonic states. They're forward rates alone, and an error of 10 kJ/mol changes one 8-fold at 300 °C. The shared entropies' error can be tenfold too, and isn't in the spread."}, "check_against_measurements": "On 36 measured main-group bond enthalpies (nearly all to H, halogens or alkyls, and none of them to Ga or In), ωB97M-V is off by a mean of 10 kJ/mol (3.1%), and passes the marks that were set beforehand. A check on 9 measured activation energies (of β-hydride elimination from alkyls of B, Al and Ga, and of the decay of SiH4, Si2H6 and GeH4) missed its marks, as only 5 gave a saddle in PBE0. With ωB97M-V added for such saddles, 9 of the same cases give one, and ωB97M-V is off by a mean of 10 kJ/mol (6.3%), and most on Si2H6, whose saddle lies under its products. Its changes between like molecules are 83% off, and too few are clear for a verdict. Against 5 measured rates of silanes' and aluminium alkyls' eliminations at high pressure, the rates were off by a mean factor of 18.1 in ωB97M-V, 19.8 in PBE0-D3(BJ) and 86.0 in r²SCAN-D4. As free-energy barriers, in ωB97M-V, 8 differences between them of over 0.2 eV (0.68 on average) were 29% off, and 100% had the right sign. So ωB97M-V missed our pass mark (tenfold, with differences under 50% off and 85% right in sign). No transition metal's rate was checked, nor the slowing at low pressure.", "searched": {"starts_of_the_molecule": 16, "channels_ranked_by_the_learned_potential": 5, "saddles_sought": 1, "saddles_that_it_found": 1}, "doubts": ["Some of these results are doubtful; see the notes after them."], "channels": [{"reaction": "SiBr2I2 → SiBr2I + I", "how": "a covalent bond breaks", "products_less_the_molecule": {"enthalpy_at_298_K_kJ_per_mol": {"ωB97M-V": 273.7, "PBE0-D3(BJ)": 272.9, "r²SCAN-D4": 262.7, "ωB97M(2)": 285.4, "CCSD(T)": 281.3, "ωB97M-V in PySCF": 274.1}, "agreement": "They agree on its sign, and span 23 kJ/mol, or 8% of ωB97M-V's.", "the_same_in_plane_waves": {"rev-vdW-DF2": 260.9, "r²SCAN+rVV10": 266.0, "optB88-vdW": 257.6, "RPBE": 231.6}, "spin–orbit_shift_within_those_kJ_per_mol (self-consistent two-component PBE0's)": -31.5, "PBE0-D3(BJ)_entropy_at_298_K_and_1_bar_J_per_mol_K": 147}, "ceiling_on_the_forward_rate_at_300_°C": {"log10_per_s_in_100_Pa_of_N2": {"ωB97M-V": -9.4, "PBE0-D3(BJ)": -9.3, "r²SCAN-D4": -8.5, "ωB97M(2)": -10.3, "CCSD(T)": -10.0}, "in_ωB97M-V": {"at_high_pressure": {"log10_per_s": -7.5, "Arrhenius_energy_kJ_per_mol": 274, "log10_of_the_prefactor_per_s": 17.4}, "log10_of_the_share_of_10_Pa_of_this_reactant_that_this_step_alone_would_split_at_equilibrium": -6.5}}}, {"reaction": "SiBr2I2 → SiBr2 + I2", "how": "I and I join and leave the same Si", "products_less_the_molecule": {"enthalpy_at_298_K_kJ_per_mol": {"ωB97M-V": 267.8, "PBE0-D3(BJ)": 285.8, "r²SCAN-D4": 287.1, "ωB97M(2)": 278.6, "CCSD(T)": 279.0, "ωB97M-V in PySCF": 273.4}, "agreement": "They agree on its sign, and span 19 kJ/mol, or 7% of ωB97M-V's.", "the_same_in_plane_waves": {"rev-vdW-DF2": 244.5, "r²SCAN+rVV10": 289.6, "optB88-vdW": 241.9, "RPBE": 223.7}, "spin–orbit_shift_within_those_kJ_per_mol (self-consistent two-component PBE0's)": -3.0, "PBE0-D3(BJ)_entropy_at_298_K_and_1_bar_J_per_mol_K": 161}, "saddle": {"notes": "It's the lowest of 16 tries with the learned potential, refined in PBE0-D3(BJ). It was followed downhill to both sides in PBE0-D3(BJ).", "over_the_molecule": {"enthalpy_at_298_K_kJ_per_mol": {"ωB97M-V": 313.0, "PBE0-D3(BJ)": 289.3, "r²SCAN-D4": 271.8, "ωB97M(2)": 325.5}, "agreement": "They agree on its sign, and span 54 kJ/mol, or 17% of ωB97M-V's.", "the_same_in_plane_waves": {"rev-vdW-DF2": 250.3, "r²SCAN+rVV10": 271.8, "optB88-vdW": 247.5, "RPBE": 248.1}, "spin–orbit_shift_within_those_kJ_per_mol (self-consistent two-component PBE0's)": -13.3, "PBE0-D3(BJ)_entropy_at_298_K_and_1_bar_J_per_mol_K": 10}, "in_PBE0-D3(BJ)": {"imaginary_wavenumber_cm⁻¹": 476, "breaking": [{"bond": "Si–I", "length_Å": 2.405, "PBE0_order": 1.06}, {"bond": "Si–I", "length_Å": 3.426, "PBE0_order": 0.32}], "forming": [{"bond": "I–I", "length_Å": 3.47, "PBE0_order": 0.25}], "atoms_Å": "Br 0.000 0.000 0.000; Si -1.511 -1.555 -0.278; Br -3.590 -1.011 0.123; I -0.855 -3.855 -0.022; I -1.192 -2.285 3.054"}}, "forward_rate_at_300_°C": {"log10_per_s_in_100_Pa_of_N2": {"ωB97M-V": -15.2, "PBE0-D3(BJ)": -13.1, "r²SCAN-D4": -11.5, "ωB97M(2)": -16.3}, "in_ωB97M-V": {"at_high_pressure": {"log10_per_s": -15.2, "Arrhenius_energy_kJ_per_mol": 312, "log10_of_the_prefactor_per_s": 13.3}, "log10_of_the_share_of_10_Pa_of_this_reactant_that_this_step_alone_would_split_at_equilibrium": -5.9}}}, {"reaction": "SiBr2I2 → SiBrI2 + Br", "how": "a covalent bond breaks", "products_less_the_molecule": {"enthalpy_at_298_K_kJ_per_mol": {"ωB97M-V": 348.8, "PBE0-D3(BJ)": 342.5, "r²SCAN-D4": 338.1, "ωB97M(2)": 357.1, "CCSD(T)": 352.6, "ωB97M-V in PySCF": 352.3}, "agreement": "They agree on its sign, and span 19 kJ/mol, or 5% of ωB97M-V's.", "the_same_in_plane_waves": {"rev-vdW-DF2": 331.8, "r²SCAN+rVV10": 341.8, "optB88-vdW": 328.1, "RPBE": 302.0}, "spin–orbit_shift_within_those_kJ_per_mol (self-consistent two-component PBE0's)": -16.2, "PBE0-D3(BJ)_entropy_at_298_K_and_1_bar_J_per_mol_K": 148}, "ceiling_on_the_forward_rate_at_300_°C": {"log10_per_s_in_100_Pa_of_N2": {"ωB97M-V": -15.4, "PBE0-D3(BJ)": -14.9, "r²SCAN-D4": -14.5, "ωB97M(2)": -16.1, "CCSD(T)": -15.7}, "in_ωB97M-V": {"at_high_pressure": {"log10_per_s": -14.3, "Arrhenius_energy_kJ_per_mol": 348, "log10_of_the_prefactor_per_s": 17.5}, "log10_of_the_share_of_10_Pa_of_this_reactant_that_this_step_alone_would_split_at_equilibrium": -10.0}}}], "these_channels_together": {"conditions": "10 Pa of the vapour in 100 Pa of N2. In ωB97M-V at 300 °C the fastest is SiBr2I2 → SiBr2I + I, which has only a ceiling. It's for single molecules, with no oligomer counted.", "fastest_of_them_at_300_°C": "the same in every method", "log10_of_the_ceiling_on_the_forward_rate_per_s": {"100 °C": {"ωB97M-V": -21.7, "PBE0-D3(BJ)": -21.6, "r²SCAN-D4": -20.3, "ωB97M(2)": -23.2, "CCSD(T)": -22.7}, "200 °C": {"ωB97M-V": -14.2, "PBE0-D3(BJ)": -14.1, "r²SCAN-D4": -13.1, "ωB97M(2)": -15.3, "CCSD(T)": -14.9}, "300 °C": {"ωB97M-V": -9.4, "PBE0-D3(BJ)": -9.3, "r²SCAN-D4": -8.5, "ωB97M(2)": -10.3, "CCSD(T)": -10.0}, "400 °C": {"ωB97M-V": -6.1, "PBE0-D3(BJ)": -6.1, "r²SCAN-D4": -5.4, "ωB97M(2)": -6.9, "CCSD(T)": -6.6}}, "spread_across_methods_in_powers_of_ten": {"100 °C": 3.0, "200 °C": 2.2, "300 °C": 1.8, "400 °C": 1.5}, "°C_at_which_the_ceiling_on_the_forward_rate_reaches_0.01_per_s": {"ωB97M-V": 600, "PBE0-D3(BJ)": 600, "r²SCAN-D4": 565, "ωB97M(2)": 640, "CCSD(T)": 625}, "°C_at_which_SiBr2I2 → SiBr2I + I_alone_would_split_1%_of_10_Pa_of_its_reactant_at_equilibrium": {"ωB97M-V": 625, "PBE0-D3(BJ)": 620, "r²SCAN-D4": 590, "ωB97M(2)": 660, "CCSD(T)": 650}}, "species": [{"species": "SiBr2I2", "spin_in_ωB97M-V": "singlet", "in_PBE0-D3(BJ)": {"bond_lengths_Å": {"Si–Br": [2.2], "Si–I": [2.42]}, "dipole_moment_D": 0.31, "highest_filled_level_eV": -7.86, "orbital_gap_eV": 5.59, "zero_point_energy_kJ_per_mol": 12.2, "entropy_at_298_K_J_per_mol_K": 404, "atoms_Å": "Br 0.000 0.000 0.000; Si -1.369 -1.574 0.697; Br -3.422 -1.032 0.120; I -0.770 -3.680 -0.340; I -1.229 -1.755 3.108"}}, {"species": "SiBr2I", "spin_in_ωB97M-V": "doublet", "in_PBE0-D3(BJ)": {"bond_lengths_Å": {"Si–Br": [2.22], "Si–I": [2.44]}, "atoms_Å": "Br 0.000 0.000 0.000; Si 1.790 -1.168 -0.582; Br 1.254 -3.313 -0.725; I 3.587 -0.842 1.038"}}, {"species": "I", "spin_in_ωB97M-V": "doublet"}, {"species": "Br", "spin_in_ωB97M-V": "doublet"}, {"species": "SiBrI2", "spin_in_ωB97M-V": "doublet", "in_PBE0-D3(BJ)": {"bond_lengths_Å": {"Si–Br": [2.22], "Si–I": [2.44]}, "atoms_Å": "Br 0.000 0.000 0.000; Si 2.069 -0.778 -0.191; I 2.024 -3.205 -0.470; I 3.201 0.311 -2.063"}}, {"species": "SiBr2", "spin_in_ωB97M-V": "singlet", "in_PBE0-D3(BJ)": {"bond_lengths_Å": {"Si–Br": [2.25]}, "atoms_Å": "Br 0.000 0.000 0.000; Si 0.716 -1.198 -1.760; Br 0.025 -3.267 -1.229"}}, {"species": "I2", "spin_in_ωB97M-V": "singlet", "in_PBE0-D3(BJ)": {"bond_lengths_Å": {"I–I": [2.65]}, "atoms_Å": "I 0.000 0.000 0.000; I 1.816 1.906 -0.337"}}], "relaxed_again_in_plane_waves": {"method": "From the same search, relaxed in rev-vdW-DF2 with the spin held, and with vibrations by finite differences. Its entropy is harmonic, at 1 bar, with softer modes raised to 50 cm⁻¹.", "species": [{"species": "SiBr2I2", "in_rev-vdW-DF2": {"spin": "singlet", "entropy_at_298_K_J_per_mol_K": 416, "wavenumbers_cm⁻¹_(imaginary_as_negative)": "65 68 105 107 108 194 403 431 452"}}]}, "notes_on_the_results": {"doubts": ["CCSD(T)'s barrier of SiBr2I2 → SiBr2 + I2 isn't given, as its restricted orbitals can't hold opposed spins.", "In ωB97M-V, the saddle of SiBr2I2 → SiBr2 + I2 is a mixture of spins (⟨S²⟩ is 1.00, against 0.00 for a pure singlet), and its energy isn't corrected for that."]}, "run_times": ["search over shapes, conformers and spins, with the learned potential OrbMol-v2, 5 runs (2 to 5 atoms): 8 to 20 s each on 4 vCPUs (AMD EPYC, Intel Xeon).", "rev-vdW-DF2 relaxations and vibrations in plane waves, in our DFT code (5 atoms): 413 s on 8 vCPUs (AMD EPYC).", "single points in four functionals in plane waves, in our DFT code, 10 runs (1 to 5 atoms): 63 to 619 s each on 8 vCPUs (AMD EPYC).", "PBE0-D3(BJ) relaxations and vibrations, in our DFT code, 7 runs (1 to 5 atoms): 6 to 723 s each on 4 vCPUs (AMD EPYC).", "single points in four functionals, with PBE0's charges and bond orders, in our DFT code, 8 runs (1 to 5 atoms): 5 to 549 s each on 4 vCPUs (AMD EPYC).", "survey of the ways to fall apart, with the learned potential OrbMol-v2 (5 atoms): 25 s on 4 vCPUs (AMD EPYC).", "PBE0 single points without and with spin–orbit coupling, in our DFT code, 8 runs (1 to 5 atoms): 3 to 411 s each on 4 vCPUs (AMD EPYC).", "CCSD(T) in a triple-zeta basis, and MP2 in a quadruple-zeta one, in our DFT code, 3 runs (4 to 5 atoms): 61 to 110 s each on 16 vCPUs (AMD EPYC).", "CCSD(T) in a triple-zeta basis, and MP2 in a quadruple-zeta one, in our DFT code, 3 runs (2 to 4 atoms): 6 to 144 s each on 8 vCPUs (AMD EPYC).", "CCSD(T) in a triple-zeta basis, and MP2 in a quadruple-zeta one, in our DFT code, 2 runs (1 atoms): 4 to 5 s each on 4 vCPUs (AMD EPYC).", "search for a saddle point, with the learned potential OrbMol-v2 (5 atoms): 64 s on 4 vCPUs (AMD EPYC).", "PBE0-D3(BJ) saddle search and vibrations, in our DFT code (5 atoms): 2,687 s on 4 vCPUs (AMD EPYC)."]}